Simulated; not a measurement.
{"formula": "Rb2K2PdO4", "space_group": "C2/m", "property": "refractive index and optical absorption", "method": {"name": "r²SCAN by independent particles, moved to HSE06's gap, without excitons, local fields, phonons or spin–orbit coupling", "program": "dft", "known_error": "We have no test on magnets, and in our tests on 54 other crystals with direct gaps over 1.2 eV, it missed the refractive index measured below the gap by 3% on average."}, "notes": ["The onsets share the error of HSE06's gap. In our one test on a magnet of a 4d or 5d metal HSE06's gap was about 2 eV wider than the measured one, and in 44 magnetic insulators of 3d metals it missed by 0.7 eV on average.", "The remaining notes are on the crystal's structure and ground state.", "r²SCAN can choose the wrong magnetic order, or give one to a crystal that really has none."], "caution": "Some of these results are doubtful; see the notes after them.", "structure": {"cell": {"a": 9.489, "b": 6.432, "c": 5.985, "beta": 106}, "sites": [["Rb", "4i", 0.3808, 0, 0.1632], ["K", "4i", 0.1902, 0, 0.5927], ["Pd", "2a", 0, 0, 0], ["O", "8j", 0.11, 0.2128, 0.2062]], "relaxed_in": "r²SCAN", "starting_structure": "a calculated one, made by putting other elements into a structure from the Materials Project or the Crystallography Open Database and relaxing it with the learned potential PET-OMat"}, "values": {"refractive_index_at_long_wavelengths": 2.16, "electronic_permittivity": 4.68, "refractive_index_at_589_nm": 2.58, "refractive_index_at_589_nm_by_polarisation": {"at 31° from a": 1.48, "at 42° from b": 2.58, "at 49° from b": 3.33}, "birefringence_at_long_wavelengths": 0.553, "birefringence_at_589_nm": 1.847, "abbe_number": null, "onset_of_direct_absorption_at_1_per_μm_eV": 1.49, "onset_above_band_gap_eV": 0.08, "onset_of_direct_absorption_at_10_per_μm_eV": 1.64, "direct_absorption_at_589_nm_per_μm": 1.5, "efficiency_of_an_ideal_solar_cell_0.5_μm_thick_by_direct_absorption_percent": 28.6}, "ground_state": {"method": "r²SCAN", "program": "dft", "energy_above_hull_meV_per_atom": 36, "magnetic_order": "antiferromagnetic", "kind_of_order_is_decided_in_this_method": false}, "notes_on_the_results": {"notes": ["Every transition is moved up by 1.28 eV, which makes the least direct gap 1.49 eV, as in HSE06. The band gap in HSE06 is 1.40 eV, and without phonons nothing is absorbed between the two.", "The transition across r²SCAN's least direct gap is forbidden or nearly so: its Kane energy 2|p|²/m is under 0.01 eV. No transition at that point up to 3.0 eV higher has a mean Kane energy of 1 eV.", "Some polarisation reaches 1 per μm at 1.49 eV, and at 1.75 eV all of them do, a spread of 0.26 eV. The first polarisation lies at 20° from c and the last at 24° from a, 56° apart.", "Up to 8 eV, the mean ε₂, smoothed by 0.1 eV, has 5 peaks, of which the lowest in energy and the most prominent are 3.2 at 1.7 eV, 7.2 at 2.4 eV, 5.0 at 5.6 eV and 7.4 at 6.9 eV.", "Light of 589 nm lies above the direct gap, so the index there is the real part of a complex one, which we haven't tested and which can change fast with the wavelength. The mean index rises by 0.0857 from 656 to 486 nm, for an Abbe number of 18.7, which doesn't count, since the crystal absorbs at or near those wavelengths.", "Sunlight (AM1.5G) offers 32.8 mA/cm² above the band gap of 1.40 eV, of which a film 500 nm thick on a mirror, with no reflection at its front, absorbs 28.2 by direct transitions. With only the radiative loss of a perfect absorber with that gap, a film's efficiency would be 28.6%. That is as uncertain as the absorption near the edge.", "The shift exceeds the gap that it corrects, so the strength of the absorption near the edge is uncertain. Where that absorption is strong, the index is uncertain too, even at long wavelengths. In a magnet one shift for all transitions is crude, and those within an ion's own shell, which colour many such crystals, are missing. Its magnetic order, with its orbitals, has less symmetry than the given structure, and so adds to any difference between polarisations. Domains, or warmth, would average that part out.", "HSE06 can hold up moments and open a false gap in a compound of a 4d or 5d metal that is really a metal, as many ruthenates and molybdates are.", "The remaining notes are on the crystal's structure and ground state.", "The magnetic order is undecided, since the lowest states are too close to rank with confidence.", "In its magnetic order, a distortion shifts atoms by up to 0.06 Å, which is averaged out in the structure that is given.", "Without a U, the gap in r²SCAN of a compound with moments on an open d shell can be several times too narrow."]}, "run_times": {"this_property": ["HSE06 single point with band energies (18 atoms, 24 k-points, bands at 5 k-points, spin-polarised): 58 s on 16 vCPUs (Intel Xeon).", "r²SCAN single point with independent-particle optics (18 atoms, 120 k-points, 157 bands, k·p interpolation between the k-points, spin-polarised): 2.2 min on 16 vCPUs (AMD EPYC).", "r²SCAN single point with independent-particle optics (18 atoms, 120 k-points, 1 k-point for the optics, 32 empty bands, spin-polarised): 1.9 min on 16 vCPUs (Intel Xeon).", "Together these used 81 vCPU-minutes."]}}